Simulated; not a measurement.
{"formula": "CaNiO3", "space_group": "P6_3mc", "property": "dielectric response", "method": {"name": "r²SCAN+U (U = 2.4 eV on Ni) perturbation theory, at 0 K", "program": "dft", "known_error": "In our tests against measurements, in r²SCAN without a U, electronic permittivities over 5, in transition metals' compounds, were typically 16% too high (12 crystals)."}, "notes": ["The indices and the reflectance, at normal incidence, hold well below the gap and above the vibrations, and the polarisability is by Clausius and Mossotti's relation. A single permittivity is a mean over directions, and the single index and the reflectance follow from the mean electronic permittivity. The principal indices are listed lowest first, and the birefringence is their spread.", "Tensors have x along a and y in the plane of a and b, and a Born tensor is that of the atom at its site's listed position, with a row for each direction of the field.", "The listed frequencies are harmonic, at Γ and transverse, with each degenerate set given once, and a negative one is imaginary. Stability away from Γ wasn't calculated.", "The remaining notes are on the crystal's structure and ground state.", "In a compound of low-spin Fe, Co or Ni without moments, the gap in r²SCAN+U can be too wide as well as too narrow."], "caution": "The crystal's structure or ground state is in some doubt; see the notes after the results.", "structure": {"cell": {"a": 5.205, "c": 4.783}, "sites": [["Ca", "2b", "1/3", "2/3", 0], ["Ni", "2a", 0, 0, 0.1343], ["O", "6c", 0.1569, 0.8431, 0.3804]], "relaxed_in": "r²SCAN+U (U = 2.4 eV on Ni)", "starting_structure": "a calculated one from the Materials Project"}, "values": {"static_permittivity": null, "electronic_permittivity": 5.83, "ionic_permittivity": null, "refractive_index": 2.41, "principal_refractive_indices": [2.173, 2.173, 2.837], "birefringence": 0.664, "reflectance_below_the_gap": 0.172, "electronic_polarisability_Å3_per_formula_unit": 8.26, "static_permittivity_tensor": null, "electronic_permittivity_tensor": [[4.72, 0, 0], [0, 4.72, 0], [0, 0, 8.05]], "born_charges_e": [{"site": "Ca", "mean": 2.81, "tensor": [[2.93, 0, 0], [0, 2.93, 0], [0, 0, 2.57]]}, {"site": "Ni", "mean": 2.43, "tensor": [[1.12, 0, 0], [0, 1.12, 0], [0, 0, 5.05]]}, {"site": "O", "mean": -1.75, "tensor": [[-1.66, 0.53, 0.24], [0.53, -1.04, -0.14], [0.21, -0.12, -2.54]]}], "infrared_active_frequencies_cm-1": [147, 153, 427, 468, 510, 655, 699], "permittivity_that_each_adds": null, "other_optical_frequencies_cm-1": [-156, 168, 183, 250, 294, 328, 489, 516, 571, 583, 709], "highest_polar_longitudinal_frequency_cm-1": 707}, "ground_state": {"method": "r²SCAN+U", "program": "dft", "energy_above_hull_meV_per_atom": 66, "magnetic_order": "none"}, "notes_on_the_results": {"notes": ["The static permittivity is too unsure to count as a result. A vibration at Γ is imaginary, at 156i cm⁻¹, so in r²SCAN+U the crystal would distort, unless zero-point motion or heat holds it. The ions' response holds only at a minimum. Moving the atoms along the vibration at 156i cm⁻¹ would lower the space group to P6_3. As calculated, the static permittivity would be 17.1 in the plane of a and b and 20.7 along c, with a mean of 18.3.", "The lowest optical vibration's kinetic energy is 100% O, and the highest one's 70% O and 30% Ni.", "The remaining notes are on the crystal's structure and ground state.", "The crystal's relaxation moved far from the starting structure.", "Another structure of this formula, one from our own calculations in space group P6_322, lies 55 meV per atom below the crystal."]}, "run_times": {"this_property": ["r²SCAN+U DFPT Γ-point phonons, permittivity and Born charges with their ground state (10 atoms, 150 k-points, 6×6×6 k-mesh for the field's response in a reduced basis, 800-point k-mesh for the sum of the electric susceptibility): 3.6 min on 16 vCPUs (AMD EPYC)."]}}